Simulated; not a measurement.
{"material": "amorphous La₄₃Al₂₂Hf₁₈Zr₁₇ oxynitride with 46% N", "nominal_atomic_percent": {"Al": 9.31, "Hf": 7.62, "La": 18.21, "N": 26.52, "O": 31.14, "Zr": 7.2}, "how_its_cells_were_made": "The learned potential PET-MAD-S 1.6 cooled 6 melts of about 99 atoms (starting temperature 3800 to 4400 K) at 83 to 98 K/ps, with its pressure corrected to DFT's, to 45% of their starting temperature, and then to 300 K in a few ps. VASP, in r²SCAN+rVV10 without spin, then relaxed each glass's atoms and volume at 0 K. Springs kept the hot anions from pairing. So fast a quench leaves more disorder than a real glass has, and the composition may really crystallise or unmix.", "cell": "Number 3 of 6. One cell's values scatter about the glass's.", "atoms_in_the_cell": {"Al": 10, "Hf": 7, "La": 18, "N": 26, "O": 31, "Zr": 7}, "structure": {"method": "A learned potential's quench, last relaxed in r²SCAN+rVV10 by our DFT code.", "cubic_cell_side_angstrom": 11.484, "positions_angstrom": {"Al": [[4.77, 1.45, 2.77], [4.34, 10.13, 11.22], [2.5, 7.71, 1.46], [6.72, 0.37, 6.82], [4.86, 0.42, 8.61], [5.74, 5.06, 9.79], [5.3, 7.72, 0.39], [7.08, 3.32, 0.7], [3.96, 4.0, 5.06], [5.54, 9.58, 6.4]], "Hf": [[5.99, 8.67, 9.18], [11.18, 0.98, 8.02], [7.94, 0.79, 10.21], [2.97, 9.45, 8.03], [2.13, 0.8, 1.64], [2.08, 0.61, 9.97], [4.44, 2.07, 11.42]], "La": [[5.06, 9.58, 2.95], [0.26, 9.32, 10.44], [6.83, 6.49, 6.63], [1.02, 3.88, 2.9], [10.17, 5.34, 5.53], [7.69, 6.63, 2.68], [0.51, 8.07, 3.71], [10.44, 1.31, 4.87], [10.46, 1.66, 0.67], [8.48, 9.49, 4.91], [7.17, 3.1, 4.18], [4.43, 4.82, 2.05], [11.18, 4.03, 9.47], [8.78, 6.63, 9.87], [3.57, 7.31, 5.39], [8.09, 3.09, 7.84], [3.01, 6.33, 9.95], [2.95, 0.52, 5.53]], "N": [[1.46, 5.07, 8.47], [9.64, 0.44, 9.36], [7.76, 9.76, 2.53], [5.63, 8.55, 4.85], [1.86, 8.02, 8.88], [0.75, 0.6, 6.14], [3.65, 0.19, 0.32], [6.05, 1.73, 1.3], [2.29, 5.92, 1.01], [7.72, 7.94, 8.4], [8.35, 2.71, 10.96], [0.81, 0.19, 0.13], [3.13, 2.63, 1.42], [2.32, 9.5, 6.03], [4.88, 11.37, 6.81], [9.9, 11.01, 6.85], [4.36, 10.3, 9.42], [1.06, 2.19, 9.19], [3.85, 1.75, 9.39], [7.28, 10.11, 6.86], [4.23, 4.64, 8.88], [5.58, 6.88, 10.31], [5.93, 9.42, 0.35], [7.09, 4.44, 2.21], [1.31, 10.82, 8.61], [4.77, 8.23, 7.52]], "O": [[2.87, 8.16, 3.13], [8.59, 11.45, 0.51], [4.75, 2.88, 3.87], [11.05, 6.09, 2.8], [10.88, 3.53, 4.45], [10.31, 2.71, 7.4], [7.19, 5.02, 8.78], [0.59, 6.89, 5.87], [3.55, 8.51, 0.3], [11.25, 6.58, 10.4], [6.6, 1.12, 8.54], [8.29, 7.38, 0.66], [11.37, 4.07, 0.62], [3.23, 2.98, 6.27], [8.62, 7.15, 4.91], [9.52, 9.03, 10.42], [5.98, 0.4, 3.62], [8.85, 1.52, 2.98], [7.33, 10.28, 9.83], [0.52, 1.58, 2.69], [5.37, 7.02, 1.99], [0.78, 8.21, 1.22], [2.87, 4.9, 4.0], [8.01, 4.46, 5.89], [5.62, 3.97, 11.25], [3.42, 0.25, 3.17], [10.87, 9.75, 4.57], [5.13, 5.26, 5.42], [10.74, 8.68, 7.98], [7.61, 1.62, 6.0], [10.13, 5.68, 7.94]], "Zr": [[7.49, 0.33, 2.24], [0.25, 10.02, 6.49], [8.93, 9.88, 8.35], [0.23, 6.09, 0.82], [0.43, 6.85, 7.91], [8.0, 9.39, 0.39], [2.86, 3.39, 8.24]]}}, "density": {"method": "The volume that VASP's r²SCAN+rVV10 gave after the learned potential's quench.", "known_error": "It was 4% from the measured density (root mean square) in 45 oxide glasses and dense films.", "g_per_cm3": 6.05}, "thermal_conductivity": {"method": "Calculated by the harmonic theory of Allen and Feldman, in r²SCAN+rVV10 without spin, by our plane-wave PAW DFT code. That relaxed the cell's atoms again at its volume, to 0.003 eV/Å, and found its force constants by perturbation theory, at 500 eV and Γ. They were interpolated to 4×4×4 wavevectors, with the long-ranged forces of the Born charges. A mode's diffusivity sums its couplings to the others by the heat flux, and we gave that sum's delta function a Gaussian's standard deviation of 1 meV, which is four spacings of the lower half of the modes. The modes have Bose–Einstein statistics, and the structure is frozen at every temperature. Anharmonicity, the long free paths of sound waves, any electrons' heat and a film's interfaces are left out.", "known_error": "It usually reads low, and it failed its check on films. For about 55 bulk oxide glasses at room temperature, it gave a median 0.8 of the measured value, and 0.65 to 1.1 for eight in ten. About a quarter of those were measured as diffusivities, which we multiplied by our own heat capacities. For 19 oxide and nitride films the median was 0.8 too, but that range was 0.5 to 1.6, and it predicted the changes between one laboratory's films no better than assuming none. In–Zn and In–Ga–Zn oxides read 0.45 to 0.75, and no oxide of Hf or Zr could be checked. Other temperatures are nearly unchecked, and the cold values can be much lower still, as Si₃N₄'s was at 100 K.", "at_300_k_w_per_m_k": 0.687, "along_x_y_and_z_at_300_k_w_per_m_k": [0.672, 0.713, 0.677], "by_temperature_w_per_m_k": {"100 K": 0.359, "150 K": 0.484, "200 K": 0.576, "250 K": 0.641, "300 K": 0.687, "400 K": 0.744, "500 K": 0.774, "600 K": 0.793}}, "dielectric_response": {"method": "Perturbation theory in r²SCAN+rVV10 by our DFT code, on a shifted 2×2×2 mesh, with the ions' part from the harmonic modes at Γ. One soft mode can dominate that part in a cell.", "known_error": "These weren't themselves checked against measurements. In 356 oxide cells both constants were a median 2% above those of a method in VASP, whose static constant erred by about 25% against measured oxides. That one was 1.6 to 1.8 times too high for five of nine films with much La or Zr, and only 0.4 to 0.6 of the four highest measured constants, those of Nb₂O₅, SrTa₂O₆, LaLuO₃ and a bismuth borate.", "electronic_dielectric_constant": 5.14, "static_dielectric_constant": 21.8, "mean_born_charges_e": {"Al": 2.64, "Hf": 4.03, "La": 4.11, "N": -3.07, "O": -2.59, "Zr": 4.52}}, "run_times": ["r²SCAN+rVV10 relaxation, perturbation theory with a field and Allen–Feldman sums in our DFT code (99 atoms): 731 s on 16 vCPUs (AMD EPYC)."]}